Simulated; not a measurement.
{"formula": "BaCaV2O7", "space_group": "Pnma", "property": "spin–orbit splittings at the band edges", "method": {"name": "r²SCAN with spin–orbit coupling", "program": "dft", "known_error": "In our tests on 11 semiconductors with no atom heavier than tellurium, r²SCAN's split-off energies were typically 5% under the measured ones (in Carrier and Wei, arXiv:cond-mat/0403409), while its gaps are usually too narrow, and its spin splittings have had only one test against measurement (Sakano et al., arXiv:1205.3005)."}, "notes": ["The bands, and so the gap, were made self-consistent with spin–orbit coupling, with no atom moved.", "The crystal has an inversion, which with time reversal keeps every level twofold, so no band's spins are split.", "Coordinates of k are in the reciprocal axes of the conventional cell.", "The remaining notes are on the crystal's structure and ground state.", "In our tests on thirteen oxides of pentavalent V, the gap in r²SCAN was from 13% narrower than the measured one to 30% wider, and more often wider."], "values": {"r²SCAN_gap_without_the_coupling_eV": 3.63, "r²SCAN_gap_with_the_coupling_eV": 3.63, "valence_top_at": "near k = (0, 0, 0.33)", "conduction_bottom_at": "zone-boundary point k = (0, 0, 0.5)", "valence_spin_splitting_meV": 0, "valence_spin_splitting_coefficient_α_eV_Å": 0, "conduction_spin_splitting_meV": 0, "conduction_spin_splitting_coefficient_α_eV_Å": 0}, "structure": {"cell": {"a": 15.481, "b": 5.786, "c": 7.418}, "sites": [["Ba", "4c", 0.2131, 0.25, 0.1376], ["Ca", "4c", 0.4463, 0.25, 0.3854], ["V", "4c", 0.1436, 0.25, 0.6615], ["V", "4c", 0.441, 0.25, 0.8051], ["O", "4c", 0.0369, 0.25, 0.559], ["O", "4c", 0.2237, 0.25, 0.5135], ["O", "4c", 0.3522, 0.25, 0.9261], ["O", "8d", 0.0587, 0.5197, 0.1596], ["O", "8d", 0.1545, 0.0164, 0.7969]], "relaxed_in": "r²SCAN", "starting_structure": "a calculated one from the Materials Project"}, "ground_state": {"method": "r²SCAN", "program": "dft", "energy_above_hull_meV_per_atom": 0, "magnetic_order": "none"}, "notes_on_the_results": {"notes": ["Without the coupling, neither edge is a threefold level that lies clear of the other bands, so no split-off energy is given."]}, "run_times": {"this_property": ["r²SCAN+SOC single point with band energies (44 atoms, 18 k-points, with a search for the band edges over many further k-points): 55 s on 16 vCPUs (AMD EPYC)."]}}